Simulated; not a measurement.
{"formula": "K2BiNpO6", "space_group": "Fm-3m", "property": "band gap", "method": {"name": "HSE06, without phonons or spin–orbit coupling, but for the values that name the coupling", "program": "dft", "known_error": "In our three tests on gaps that end in an empty f level, HSE06 without spin–orbit coupling lay 0 to 1.1 eV above the measured optical gap."}, "notes": ["The change that spin–orbit coupling makes to the gap is from HSE06 made self-consistent with it."], "structure": {"cell": {"a": 8.655}, "sites": [["K", "8c", 0.25, 0.25, 0.25], ["Bi", "4a", 0, 0, 0], ["Np", "4b", 0.5, 0.5, 0.5], ["O", "24e", 0.2669, 0, 0]], "relaxed_in": "r²SCAN", "starting_structure": "a calculated one from the Alexandria database"}, "values": {"band_gap_eV": 2.05, "gap_type": "direct", "valence_top_at": "Γ", "conduction_bottom_at": "Γ", "least_direct_gap_eV": 2.05, "band_gap_with_spin_orbit_eV": 1.58, "gap_type_with_spin_orbit": "indirect", "least_direct_gap_with_spin_orbit_eV": 1.87}, "ground_state": {"method": "r²SCAN", "program": "dft", "energy_above_hull_meV_per_atom": 36, "band_gap_eV": 0.69, "band_gap_with_spin_orbit_eV": 0.59, "magnetic_order": "none"}, "notes_on_the_results": {"notes": ["The coupling changes the ground state's gap by at most a third, and on average narrows its direct gaps by under a third of the least one, so the bands are taken not to be inverted by it."]}, "run_times": {"this_property": ["HSE06 single point with band energies (10 atoms, 5×5×5 k-mesh, bands at 3 k-points): 42 s on 16 vCPUs (AMD EPYC).", "HSE06+SOC single point with band energies (10 atoms, 5×5×5 k-mesh, bands at 1 k-point): 2.4 min on 16 vCPUs (AMD EPYC).", "Together these used 50 vCPU-minutes."]}}